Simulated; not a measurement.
{"title": "AlCl₃(g) + NH₂* → NH(AlCl₂)* + HCl(g), at a surface Ga atom on GaN(10-10)", "sort": "exchange with a surface group", "process": "epitaxy on GaN from the vapour, or its doping, pretreatment or contamination", "equation": "AlCl₃(g) + NH₂* → NH(AlCl₂)* + HCl(g)", "surface": "GaN(10-10): the unreconstructed m-plane. It is clean but for the reacting site. The site is two bonded surface atoms (Ga and N), of which the first bears NH₂ and the second H. The step takes place at the first of those two atoms. In the equation, * marks a group on the surface.", "molecules": ["aluminium trichloride"], "series": [{"series": "exchange with a surface group, as the reaction changes (crystal: GaN; face: (10-10); cover of the other sites: none; other atom's group: H; at a surface Ga atom)", "what_changes": "the reaction", "here": "AlCl₃(g) + NH₂* → NH(AlCl₂)* + HCl(g)"}, {"series": "exchange with a surface group, as the crystal changes (reaction: AlCl₃(g) + NH₂* → NH(AlCl₂)* + HCl(g); face: (10-10); cover of the other sites: none; other atom's group: H)", "what_changes": "the crystal", "here": "GaN, at a surface Ga atom"}], "method": {"slab": "The slab has 6 atomic layers, and was built at the bulk's r²SCAN+rVV10 lattice constants. Its lowest two layers are held, as is the underside's ending of H. The top's reconstruction and cover were chosen, and weren't tested against others. For this record DFT relaxed all but the 48 held atoms of the slab's 116 (Ga₄₈N₄₉H₁₉), in a periodic cell of 12.71 by 10.35 Å at 90° (1.32 nm²) that is 25 Å high.", "dft": "Plane-wave PAW DFT in our DFT code, with a cutoff of 510 eV (around which the plane waves fade out), a 2×2 mesh of k-points shifted from Γ by 0.5 and 0.5 of a step, Gaussian smearing of 0.02 eV and a dipole correction. Each gas is one molecule in a box, at the same cutoff. Structures were converged on r²SCAN+rVV10's own forces, to 0.03 eV/Å unless a doubt says otherwise, by our optimiser, in which a learned potential only chooses the next point. Each energy is then a single point with a search for lower electronic states, magnetic ones included. The values in HSE06-D3(BJ), rev-vdW-DF2, RPBE and ωB97M-V are such single points on r²SCAN+rVV10's structures, and not those methods' own minima or saddles. RPBE has no dispersion term, so can put a state that dispersion binds, as it does a large adsorbed molecule, far too high.", "search": "Paths were searched with the potential PET-MAD (PET-MAD-S 1.6, learned from r²SCAN without spin), with D3(BJ) added. From 2 choices of reacting atoms it relaxed 80 poses with the bonds half made, tried to climb from 16 of them to saddles, and drove the bonds from 10 other starts, and found 6 paths, repeats included. 2 of the lowest paths were then tried in DFT. The record gives one that runs downhill from the gas if there is one, and otherwise the lowest, preferring those without side reactions. A lower path, or another reaction altogether, may exist. Any barrier between the gas and the path's start wasn't searched for in DFT.", "zero_point_terms": "They are harmonic, from the vibrations of 8 atoms at and around the reacting bonds, with all the others held. Each is for r²SCAN+rVV10's own states, and needn't suit a method whose value is between others.", "warnings": "The optimiser's points go through the program's interface for dynamics, which can warn of a trajectory's energy whenever the search jumps to an unrelated structure. A real change of electronic state at a given structure shows against its single point, and is then listed as a doubt."}, "known_errors": ["This sort of step hasn't been checked against measurements. Where 17 of our saddles' energies from the gas were set against experiments, mostly for small molecules on silicon and metals, r²SCAN+rVV10 was off by 0.38 eV on average (70% of their mean size), and too low in 16. On the same structures the error was 0.30 eV (55%) in rev-vdW-DF2, 0.28 eV (51%) in RPBE.", "In 94 random steps of this kind, a second search with two to four times the tries found a path more than 0.1 eV lower, or one with no barrier, in 6, where barriers averaged 1.0 eV. Six slower ones hadn't ended, and neither search can find a mechanism that wasn't among its routes.", "On our structures, mostly of non-metals, VASP's single points repeated 133 of r²SCAN+rVV10's barriers to 0.008 eV on average (1% of their mean size), and 159 reaction energies to 0.012 eV (1%). A finer k-mesh moved such values by under 0.01 eV on average (under 1%), and by 0.17 eV at most.", "Energies are electronic ones, extrapolated to no smearing, with no zero-point, thermal or entropy terms and no spin–orbit coupling. They hold for this slab and coverage, and the slab's size wasn't varied for this case."], "doubts": ["Some of these results are doubtful; see the notes after them."], "reacting_bonds": {"site_and_mechanism": "the two bonds swap partners", "bonds_to_form": ["Al117–N114", "Cl118–H116"], "bonds_to_break": ["N114–H116"], "bonds_free_to_break_or_stay": ["Al117–Cl118"]}, "outcome": "No saddle was found, and the barrier is unknown. A rough scan of the bonds' lengths rose 0.26 eV above both the path's start and the products apart.", "values": [{"quantity": "barrier", "definition": "No saddle was found, in r²SCAN+rVV10. The other methods didn't test that.", "eV": null}, {"quantity": "adsorption energy", "definition": "The energy of the path's start less that of the reactants apart. It's negative where the gas binds. The value includes a change of the surface's own, in which Ga1–N114 parted. Only places near the reacting sites were searched.", "eV": {"r²SCAN+rVV10": -3.05, "HSE06-D3(BJ)": -3.29, "rev-vdW-DF2": -2.7, "RPBE": -1.87, "ωB97M-V": -3.1}, "agreement": "The slab's 4 methods with dispersion agree on the sign, and span 0.59 eV, or 19% of r²SCAN+rVV10's value. RPBE, without dispersion, has the same sign as r²SCAN+rVV10.", "zero_point_term_to_add_eV": {"r²SCAN+rVV10": 0.05}}, {"quantity": "reaction energy", "definition": "The energy of the products apart less that of the reactants apart. It's negative where the step releases energy. The surface after was relaxed from this path's end, and may not be in its lowest form.", "eV": {"r²SCAN+rVV10": -1.27, "HSE06-D3(BJ)": -1.54, "rev-vdW-DF2": -1.11, "RPBE": -0.48, "ωB97M-V": -1.39}, "agreement": "The slab's 4 methods with dispersion agree on the sign, and span 0.43 eV, or 34% of r²SCAN+rVV10's value. RPBE, without dispersion, has the same sign as r²SCAN+rVV10.", "zero_point_term_to_add_eV": {"r²SCAN+rVV10": -0.13}}], "notes": ["The search met a form of the surface 0.08 eV below the one that it began from, and energies count from the lower. A state that doesn't share that form may be too high by about as much."], "states": {"about": "All of these are r²SCAN+rVV10's, unless a key names another method. An atom's number is its place in the cell, and a bonded neighbour is any atom within about 1.3 times the sum of the covalent radii, which at a saddle can be a mere contact. Energies count from the surface before the step, with any arriving gas far away. Stiff vibrations are the harmonic ones above 1300 cm⁻¹, of the atoms around the reacting bonds alone. A slab's gap and edges are those of the whole thin slab at its k-points, surface states and underside included, so they aren't the material's own. Those points omit Γ, so they can overstate even the slab's gap, and serve only to compare states. Where a molecule has no bound empty level, its LUMO is a state of its box. The dipole is the whole cell's, and is positive where its positive end is on top.", "in_order": [{"state": "the surface before the step", "is": "a minimum", "lengths_Å": {"N114–H116": 1.02}, "stiff_vibrations_per_cm": [1560, 3441, 3538], "bonded_neighbours_Å": {"N114": "H116 1.02, H115 1.02, Ga2 2.03, Ga1 2.14", "H116": "N114 1.02"}, "bader_charges_e": {"N114": -1.27, "H116": 0.37}, "gap_eV": {"r²SCAN+rVV10": 2.52, "HSE06-D3(BJ)": 3.35}, "band_edges_from_the_vacuum_eV": {"r²SCAN+rVV10": {"highest_filled": -5.24, "lowest_empty": -2.73}, "HSE06-D3(BJ)": {"highest_filled": -5.68, "lowest_empty": -2.33}}, "dipole_e_Å": 0.55}, {"state": "the arriving gas", "is": "a molecule of AlCl₃", "lengths_Å": {"Al117–Cl118": 2.07}, "bonded_neighbours_Å": {"Al117": "Cl119 2.07, Cl120 2.07, Cl118 2.07", "Cl118": "Al117 2.07"}, "bader_charges_e": {"Al117": 2.44, "Cl118": -0.81}, "homo_lumo_gap_eV": {"r²SCAN+rVV10": 6.51, "HSE06-D3(BJ)": 7.14}}, {"state": "the path's start", "is": "a minimum", "energy_eV": -3.05, "lengths_Å": {"Al117–N114": 1.9, "Cl118–H116": 3.4, "N114–H116": 1.02, "Al117–Cl118": 2.09}, "stiff_vibrations_per_cm": [1581, 3208, 3467], "bonded_neighbours_Å": {"N114": "H116 1.02, H115 1.03, Al117 1.90, Ga2 1.98", "H116": "N114 1.02", "Al117": "N114 1.90, Cl118 2.09, Cl120 2.12, Cl119 2.22", "Cl118": "Al117 2.09"}, "bader_charges_e": {"N114": -1.51, "H116": 0.39, "Al117": 2.48, "Cl118": -0.83, "sum over the atoms from the gas": 0.07}, "gap_eV": {"r²SCAN+rVV10": 2.56, "HSE06-D3(BJ)": 3.43}, "dipole_e_Å": -0.26, "other_bonds_since_the_reactants": "Ga1–Cl119 formed, and Ga1–N114 parted"}, {"state": "the path's end", "is": "no minimum, but the point to which the atoms were dragged", "energy_eV": -1.0, "lengths_Å": {"Al117–N114": 1.85, "Cl118–H116": 1.64, "N114–H116": 1.39, "Al117–Cl118": 2.24}, "other_bonds_since_the_reactants": "Ga1–Cl119 formed, and Ga1–N114 parted"}, {"state": "the surface after the step", "is": "a minimum", "lengths_Å": {"Al117–N114": 1.9}, "stiff_vibrations_per_cm": [3504], "bonded_neighbours_Å": {"N114": "H115 1.02, Al117 1.90, Ga2 2.05, Ga1 2.08", "Al117": "N5 1.88, N114 1.90, Cl119 2.12, Cl120 2.19"}, "bader_charges_e": {"N114": -1.63, "Al117": 2.48}, "gap_eV": {"r²SCAN+rVV10": 2.68, "HSE06-D3(BJ)": 3.51}, "band_edges_from_the_vacuum_eV": {"r²SCAN+rVV10": {"highest_filled": -6.32, "lowest_empty": -3.65}, "HSE06-D3(BJ)": {"highest_filled": -6.78, "lowest_empty": -3.27}}, "dipole_e_Å": -0.18, "other_bonds_since_the_reactants": "N5–Al117 formed"}, {"state": "the leaving gas", "is": "a molecule of HCl", "lengths_Å": {"Cl118–H116": 1.28}, "stiff_vibrations_per_cm": [2971], "bonded_neighbours_Å": {"H116": "Cl118 1.28", "Cl118": "H116 1.28"}, "bader_charges_e": {"H116": 0.29, "Cl118": -0.29}, "homo_lumo_gap_eV": {"r²SCAN+rVV10": 7.77, "HSE06-D3(BJ)": 8.29}}]}, "structures": {"about": "Positions in Å of the reacting groups and the atoms that hold them, with the vacuum along +z. The slab is periodic in its plane, so two bonded atoms may be printed a cell apart. The minima and saddles are r²SCAN+rVV10's.", "the path's start": "Ga1 1.59 2.69 13.81; Ga2 4.76 2.55 13.88; N5 1.60 4.52 13.88; N114 4.76 1.80 15.71; H115 4.70 0.79 15.50; H116 5.69 1.94 16.11; Al117 3.49 2.40 16.98; Cl118 3.68 1.33 18.78; Cl119 1.54 1.87 16.08; Cl120 3.73 4.51 17.11", "the surface after the step": "Ga1 1.72 2.51 13.83; Ga2 4.55 2.60 13.96; N5 1.63 4.48 13.91; N114 3.08 2.71 15.39; H115 3.08 2.01 16.13; Al117 2.15 4.33 15.71; Cl119 0.53 3.93 17.02; Cl120 3.20 6.17 16.27"}, "notes_on_the_results": {"doubts": ["As relaxed, the surface differs from the surface as it was built and described: it has gained 1 Ga–N bond."]}, "run_times": ["relaxations with the learned potential PET-MAD and D3(BJ) (116 atoms): 81 s on 8 vCPUs (AMD EPYC).", "search for the step's paths with the learned potential PET-MAD and D3(BJ) (120 atoms): 3,324 s on 16 vCPUs (AMD EPYC).", "r²SCAN+rVV10 relaxation in our DFT code, with the learned potential PET-MAD choosing the steps, 5 runs (116 to 120 atoms): 111 to 775 s each on 16 vCPUs (AMD EPYC, AMD EPYC 9755, Intel Xeon).", "r²SCAN+rVV10 single point in our DFT code, with a search for lower electronic states, 7 runs (116 to 120 atoms): 120 to 572 s each on 16 vCPUs (AMD EPYC, AMD EPYC 9755, Intel Xeon).", "r²SCAN+rVV10 relaxation of a molecule in our DFT code, with the learned potential PET-MAD choosing the steps, 2 runs (2 to 4 atoms): 15 to 21 s each on 8 vCPUs (AMD EPYC).", "r²SCAN+rVV10 single point of a molecule in our DFT code, with a search for lower electronic states, 2 runs (2 to 4 atoms): 17 to 18 s each on 8 vCPUs (AMD EPYC, AMD EPYC 9755).", "r²SCAN+rVV10 search for saddles and their ends in our DFT code, with the learned potential PET-MAD choosing the steps (120 atoms): 6,731 s on 16 vCPUs (Intel Xeon).", "rev-vdW-DF2 single point of a molecule in our DFT code, with a search for lower electronic states, 2 runs (2 to 4 atoms): 14 to 18 s each on 8 vCPUs (AMD EPYC).", "RPBE single point of a molecule in our DFT code, with a search for lower electronic states, 2 runs (2 to 4 atoms): 5 to 12 s each on 8 vCPUs (AMD EPYC).", "HSE06-D3(BJ) single point of a molecule in our DFT code, with a search for lower electronic states, 2 runs (2 to 4 atoms): 14 to 31 s each on 8 vCPUs (AMD EPYC).", "ωB97M-V single point of a molecule in our DFT code, with a search for lower electronic states, 2 runs (2 to 4 atoms): 40 to 46 s each on 8 vCPUs (AMD EPYC).", "rev-vdW-DF2 single point in our DFT code, with a search for lower electronic states (116 atoms): 138 s on 16 vCPUs (AMD EPYC 9755).", "RPBE single point in our DFT code, with a search for lower electronic states (116 atoms): 87 s on 16 vCPUs (AMD EPYC).", "HSE06-D3(BJ) single point in our DFT code, with a search for lower electronic states (116 atoms): 28 s on one H100.", "ωB97M-V single point in our DFT code, with a search for lower electronic states (116 atoms): 66 s on one H100.", "rev-vdW-DF2 single points on 2 structures in our DFT code, with a search for lower electronic states (120 atoms): 680 s on 16 vCPUs (Intel Xeon).", "RPBE single points on 2 structures in our DFT code, with a search for lower electronic states (120 atoms): 114 s on 16 vCPUs (AMD EPYC).", "HSE06-D3(BJ) single points on 2 structures in our DFT code, with a search for lower electronic states (120 atoms): 73 s on one H100.", "ωB97M-V single points on 2 structures in our DFT code, with a search for lower electronic states (120 atoms): 125 s on one H100.", "r²SCAN+rVV10 force constants by finite differences in our DFT code, 3 runs (116 to 120 atoms): 553 to 1,480 s each on 16 vCPUs (Intel Xeon).", "r²SCAN+rVV10 force constants by finite differences in our DFT code, 2 runs (2 to 4 atoms): 34 to 72 s each on 8 vCPUs (AMD EPYC)."]}